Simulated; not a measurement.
{"formula": "Sr2RhSbO6", "space_group": "P2_1/c", "property": "point defect", "of": {"defect": "Sr vacancy"}, "method": {"name": "r²SCAN supercell at one k-point, searched from several starting structures in PBEsol, corrected for its size, and set against HSE06's band edges", "program": "VASP 6.6.1, with our DFT code for the band edges and the permittivity, and pydefect 0.10.1 for the correction"}, "notes": ["Charges from +2 to −2 were calculated, in a supercell of 80 atoms whose images lie 11.2 Å apart. There, at one mean-value k-point, away from Γ, VASP relaxed 37 defect structures with PBEsol, and then, with r²SCAN, the best at each charge that the defect held. A relaxation stops, often at its first step in the second functional, once it is predicted to gain under 4 meV more in the first or 8 meV in the second, and that gain is counted. One that runs out of steps may have up to 50 meV left. The size correction (after Kumagai and Oba) uses a static permittivity of 14.4 to 15.7 by axis.", "At a charge of 0 or above, the vacancy's holes can bond the anions around it in many ways. So further starting structures brought those anions together, or moved one towards the empty site. The most promising new structures, if any, were also relaxed in r²SCAN, and count where it finds them clearly lower. A still lower one isn't ruled out.", "O₂ is taken as no richer than at 1000 K and 1 bar, and all else is at 0 K."], "caution": "Some of these results are doubtful; see the notes after them.", "values": {"host_band_gap_eV": 2.03, "stable_charges": [-1, -2], "further_charges_may_be_stable": true, "transition_levels": [{"charges": "-1/-2", "above_valence_band_eV": null, "below_conduction_band_eV": null}], "formation_energy_with_fermi_level_at_valence_band_top_eV": {"-1": null, "-2": 5.34}, "formation_energy_with_fermi_level_in_mid_gap_eV": 3.32, "growth_for_these_energies": {"favours_the_defect": "most", "chemical_potentials_from_elements_at_0_K_eV": {"Sr": -4.79}, "in_equilibrium_with": ["the phases into which the crystal would decompose, in its place", "solid SrRh₂O₄ (structure by analogy)", "solid Sr₆Sb₂O₁₁ (structure by analogy)", "solid Sr₂Sb₂O₇ from the Materials Project", "solid Sr₆Rh₅O₁₅ from the Materials Project"]}, "opposite_growth": {"chemical_potentials_from_elements_at_0_K_eV": {"Sr": -4.51}, "in_equilibrium_with": ["the phases into which the crystal would decompose, in its place", "elemental Rh", "solid SrRh₂O₄ (structure by analogy)", "solid Sr₆Sb₂O₁₁ (structure by analogy)", "solid Sr₂Sb₂O₇ from the Materials Project"], "adds_to_formation_energy_eV": 0.27}}, "structure": {"cell": {"a": 5.649, "b": 5.61, "c": 9.743, "beta": 125.35}, "sites": [["Sr", "4e", 0.2438, 0.0292, 0.7491], ["Rh", "2a", 0, 0, 0], ["Sb", "2d", 0.5, 0, 0.5], ["O", "4e", 0.1867, 0.2125, 0.464], ["O", "4e", 0.253, 0.7211, 0.464], ["O", "4e", 0.3238, 0.0086, 0.255]], "relaxed_in": "r²SCAN", "starting_structure": "a calculated one from the Alexandria database"}, "ground_state": {"method": "r²SCAN", "program": "our DFT code", "energy_above_hull_meV_per_atom": 19, "magnetic_order": "none"}, "notes_on_the_results": {"notes": ["Aligned by the mean electrostatic potential, HSE06's valence-band top lies 1.05 eV below r²SCAN's, and its conduction-band bottom 0.19 eV above r²SCAN's, whose gap is 0.79 eV with the supercell's settings. These values leave out spin–orbit coupling, which narrows the ground state's gap by 0.04 eV. Unless it is said below, a deep level stays put while those edges move, so its depth changes by that edge's shift.", "The level (−1/−2) isn't settled: at a charge of −1, no state was found that holds its hole, but with a calculated band mass of 2 free-electron masses that would be bound too tightly for a hydrogen-like model. It isn't known whether the defect can turn positive.", "At a charge of −2, its 8 nearest O (at first 2.47 to 2.80 Å away) move by up to 0.2 Å outwards.", "These energies put the crystal 19 meV per atom above its competing phases of other formulas, which is within the functional's error, so it is taken as level with them, which narrows the chemical potentials' range or fixes them.", "These further numbers aren't settled. With a calculated band mass of 2 free-electron masses, a hydrogen-like model would bind the hole at a charge of −1 by roughly 0.49 eV, though it doesn't hold for so tight an orbit.", "Whether a charge more positive than −1 is stable isn't known, since that turns on an energy that this method can't give.", "These numbers aren't settled, and are only for information. With the Fermi level at the valence-band top, the formation energy came out at 4.97 eV or less at a charge of 0 and 5.09 eV or less at −1. A bound isn't a run's energy, but that of the next charge with a weakly bound carrier added.", "The remaining notes are on the crystal's structure and ground state.", "In our tests on compounds of Rh, Ir, Pd, Pt or Au with oxygen or a halogen, so narrow a gap in r²SCAN was typically 45 to 65% narrower than HSE06's, which may itself be too wide."], "on_the_method": {"known_error": "This sort of defect wasn't checked systematically, but donors' levels deeper than 0.1 eV were 0.4 eV from measured ones on average, and anion vacancies' 0.6 eV; formation energies were 0.5 eV off for Schottky and Frenkel pairs, nearly all in halides, and a like calculation of neutral oxygen vacancies was 0.8 eV off."}}, "run_times": {"this_property": ["Our DFT code, r²SCAN single point (20 atoms, 36 k-points): 11 s on 4 vCPUs (Intel Xeon).", "Our DFT code, HSE06 single point with band energies (20 atoms, 75 k-points, bands at 1 k-point): 3.1 min on 16 vCPUs (Intel Xeon).", "Our DFT code, r²SCAN single point with band energies (20 atoms, 80 k-points, bands at 4 k-points): 16 s on 4 vCPUs (Intel Xeon).", "Our DFT code, r²SCAN DFPT Γ-point phonons, permittivity and Born charges with their ground state (20 atoms, 96 k-points, further k-points of its own for the field's response): 2.6 min on 16 vCPUs (Intel Xeon).", "pydefect, finite-size charge corrections, 15 runs: 2 to 3 s each on 4 vCPUs (AMD EPYC), summing to 36 s.", "Its runs, timed or not, include those on the perfect crystal, and any on an element, but not those behind its hull of competing phases."]}}